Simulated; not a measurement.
{"formula": "HfRuP", "space_group": "P-62m", "property": "surface energy and work function", "of": {"face": "(1 0 -1 0)", "terminations": ["half a plane of Ru, with P at 0.48 Å beneath it as cut", "half a plane of Ru, with HfRuP at 1.36 Å beneath it as cut"]}, "method": {"name": "r²SCAN on a slab", "program": "dft", "known_error": "In our r²SCAN tests, work functions were 0.2 eV too low on average and up to 0.7 (37 faces of 16 crystals), and five elements' mean surface energies within 21% of measurement; compounds' are untested."}, "notes": ["The surface stress is rough: in our test on one face of a metal, it went from 0.8 to 1.9 N/m with the mesh and the thickness.", "The cut leaves half of one plane on each side, and a face that ends in a whole plane can have very different values.", "The cut breaks 20.7 Hf–Ru (2.87 to 2.99 Å), 12.4 Hf–P (2.66 to 2.70 Å), 12.4 Ru–P (2.46 Å), 8.3 Hf–Hf (3.33 Å) and 4.1 Ru–Ru (2.73 Å) bonds per nm², for the two new faces together.", "The slab's two sides differ, so its energy and stress are their means, and any pair of numbers is in the order of the terminations.", "The slab is bare and stoichiometric. A learned potential (PET-OMat) chose its cut and starting positions, from which r²SCAN relaxed it, with its middle held. A reconstruction may have been missed, and no other thickness was tried.", "The values leave out spin–orbit coupling."], "caution": "The crystal's structure or ground state is in some doubt; see the notes after the results.", "values": {"mean_surface_energy_J_per_m2": 2.19, "work_function_eV": [3.99, 4.34], "mean_tensile_surface_stress_averaged_over_directions_N_per_m": 3.9, "outer_atoms_move_out_from_slab_middle_A": [{"Ru": -0.22}, {"Ru": -0.29}]}, "structure": {"cell": {"a": 6.396, "c": 3.781}, "sites": [["Hf", "3f", 0.4166, 0, 0], ["Ru", "3g", 0.7536, 0, 0.5], ["P", "1a", 0, 0, 0], ["P", "2d", "1/3", "2/3", 0.5]], "relaxed_in": "r²SCAN", "starting_structure": "a calculated one from the Materials Project", "slab": {"atoms": 54, "thickness_A": 16.6, "surface_cell": {"a": 7.43, "b": 7.43, "gamma": 61.2}}}, "ground_state": {"method": "r²SCAN", "program": "dft", "energy_above_hull_meV_per_atom": 14, "magnetic_order": "none"}, "notes_on_the_results": {"notes": ["Another cut of this face gives 2.18 J/m², as the mean of its two sides.", "The remaining notes are on the crystal's structure and ground state.", "The crystal lies 14 meV per atom above another structure of this formula, one built by analogy with a form of ZrRuP, in space group Pnma."]}, "run_times": {"this_property": ["The learned potential PET-OMat, first guess at the structure, which DFT may not use (9 atoms): 7 s on 4 vCPUs (Intel Xeon).", "The learned potential PET-OMat, screening and relaxations of candidate slabs, 3 runs (at most 112 atoms): from 30 s (1 face) to 5.5 min (11 faces) on 16 vCPUs (AMD EPYC), summing to 7.2 min.", "r²SCAN relaxation in a fixed cell, 4 runs (cell with vacuum): from 28 s (27 atoms, 36 k-points, 6 steps) to 2.4 min (54 atoms, 25 k-points, 6 steps) on 16 vCPUs (AMD EPYC), summing to 6.1 min.", "r²SCAN single point, 5 runs: from 32 s (27 atoms, 81 k-points, cell with vacuum) to 2.0 min (54 atoms, 64 k-points, cell with vacuum) on 16 vCPUs (AMD EPYC), summing to 5.7 min.", "r²SCAN single point, 3 runs (9 atoms): from 33 s (1,458 k-points) to 2.0 min (1,728 k-points) on 4 vCPUs (AMD EPYC), summing to 4.3 min.", "Together these used 5.4 vCPU-hours.", "These runs were for 4 cuts of its faces together."]}}